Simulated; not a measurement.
{"formula": "BiSe2", "space_group": "C2/m", "property": "point defect", "of": {"defect": "S on Se's site", "site": ["Se", "4i", 0.351, 0, 0.3911]}, "method": {"name": "r²SCAN+rVV10 supercell at one k-point, searched from several starting structures in PBEsol, corrected for its size, and set against HSE06's band edges", "program": "VASP 6.6.1, with our DFT code for the band edges and the permittivity, and pydefect 0.10.1 for the correction"}, "notes": ["Charges from +2 to −2 were calculated, in a supercell of 48 atoms whose images lie 11.5 Å apart. There, at one mean-value k-point, away from Γ, VASP relaxed 16 defect structures with PBEsol, and then, with r²SCAN+rVV10, the best at each charge that the defect held. A relaxation stops, often at its first step in the second functional, once it is predicted to gain under 4 meV more in the first or 8 meV in the second, and that gain is counted. One that runs out of steps may have up to 50 meV left. The size correction (after Kumagai and Oba) uses a static permittivity of 13 to 93 by axis. Of two sites it is on the one that is lowest at a charge of 0, by 0.04 eV in PBEsol. Its other charges were started only there, and on another site its levels may differ.", "An electron that might trap itself beside it wasn't sought. Only the nearest neighbours are listed, so longer bonds may be left out.", "The remaining notes are on the crystal's structure and ground state.", "The ground state's two gaps alone don't show whether spin–orbit coupling has inverted the bands.", "Without spin–orbit coupling, the gap in r²SCAN+rVV10 of a compound of Pb, Bi or Po can be far wider than the real one, as it is in PbTe and Bi₂Te₃.", "With spin–orbit coupling a gap in r²SCAN+rVV10 is usually too narrow, unless the bands are inverted, so it needn't be nearer the real one than the gap without."], "caution": "Some of these results are doubtful; see the notes after them.", "values": {"host_band_gap_eV": 1.03, "stable_charges": [0], "transition_levels": [], "formation_energy_with_fermi_level_at_valence_band_top_eV": {"0": 0.02}, "formation_energy_with_fermi_level_in_mid_gap_eV": 0.02, "growth_for_these_energies": {"favours_the_defect": "most", "chemical_potentials_from_elements_at_0_K_eV": {"S": -0.03, "Se": 0.0}, "in_equilibrium_with": ["the phases into which the crystal would decompose, in its place", "solid Bi₂Se₃ from the Materials Project", "solid Bi₂Se₂S (structure by analogy)"]}}, "structure": {"cell": {"a": 11.213, "b": 4.103, "c": 8.035, "beta": 107.4}, "sites": [["Bi", "4i", 0.1013, 0, 0.3275], ["Se", "4i", 0.351, 0, 0.3911], ["Se", "4i", 0.3903, 0, 0.9299]], "relaxed_in": "r²SCAN+rVV10", "starting_structure": "a calculated one from the Alexandria database"}, "ground_state": {"method": "r²SCAN+rVV10", "program": "our DFT code", "energy_above_hull_meV_per_atom": 37, "magnetic_order": "none"}, "notes_on_the_results": {"notes": ["Aligned by the mean electrostatic potential, HSE06's valence-band top lies 0.18 eV below r²SCAN+rVV10's, and its conduction-band bottom 0.08 eV above r²SCAN+rVV10's, whose gap is 0.77 eV with the supercell's settings. These values leave out spin–orbit coupling, which narrows the ground state's gap by 0.50 eV. Unless it is said below, a deep level stays put while those edges move, so its depth changes by that edge's shift.", "The defect is neutral at every Fermi level, with no level in the gap.", "At a charge of 0, it has 3 Bi at 2.57 to 2.89 Å and 1 Se at 3.28 Å, where Se had 3 Bi at 2.69 to 2.98 Å and 1 Se at 3.28 Å.", "These energies put the crystal 37 meV per atom above its competing phases of other formulas, so it is taken as level with them, which narrows the chemical potentials' range or fixes them.", "The remaining notes are on the crystal's structure and ground state.", "The crystal's relaxation moved far from the starting structure.", "The crystal's relaxation began in space group P-1 with 6 atoms in the primitive cell, and ended within 0.03 Å of the higher symmetry of space group C2/m.", "Another structure of this formula, one from the Materials Project in space group C2/m too but with its atoms arranged differently, lies 22 meV per atom below the crystal."], "on_the_method": {"known_error": "This sort of defect wasn't checked systematically, but donors' levels deeper than 0.1 eV were 0.4 eV from measured ones on average, and anion vacancies' 0.6 eV; formation energies were 0.5 eV off for Schottky and Frenkel pairs, nearly all in halides, and a like calculation of neutral oxygen vacancies was 0.8 eV off."}}, "run_times": {"this_property": ["Our DFT code, r²SCAN single point, 2 runs (6 atoms): 9 s (64 k-points) and 16 s (216 k-points) on 4 vCPUs (AMD EPYC).", "Our DFT code, r²SCAN single point with band energies (6 atoms, 160 k-points, bands at 371 k-points): 13 s on 16 vCPUs (AMD EPYC).", "Our DFT code, r²SCAN single point with band energies, 4 runs (6 atoms, 160 k-points): from 15 s (bands at 45 k-points) to 19 s (bands at 15 k-points) on 4 vCPUs (AMD EPYC), summing to 71 s.", "Our DFT code, HSE06 single point with band energies (6 atoms, 105 k-points, bands at 8 k-points): 3.0 min on 16 vCPUs (AMD EPYC).", "Our DFT code, r²SCAN single point with band energies (6 atoms, 120 k-points, bands at 4 k-points): 11 s on 4 vCPUs (AMD EPYC).", "Our DFT code, r²SCAN DFPT Γ-point phonons, permittivity and Born charges with their ground state (6 atoms, 160 k-points, 972-point k-mesh for the density and further k-points of its own for the field's response): 88 s on 16 vCPUs (AMD EPYC).", "pydefect, finite-size charge corrections, 12 runs: 2 to 4 s each on 4 vCPUs (AMD EPYC), summing to 35 s.", "Its runs, timed or not, include those on the perfect crystal, and any on an element, but not those behind its hull of competing phases."]}}